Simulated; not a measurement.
{"formula": "Ru3Pt5", "space_group": "P4/mmm", "property": "relaxed structure and formation energy", "method": {"name": "r²SCAN", "program": "dft", "known_error": "On alloys and other crystals with few anions or none in our tests, it missed measured formation enthalpies by 0.05 eV per atom and volumes by 1.5% on average. Its competing phases and elements may have used any of our builds. Put on one zero, their energies agreed within 0.13 meV per atom in nine of ten, but about one magnetic run in fifty ended in another state."}, "notes": ["A learned potential took the relaxation's first steps, and DFT finished it. No distortion of lower symmetry was looked for, except any that an order of spins or orbitals brings, so the crystal may be unstable against one.", "The values with spin–orbit coupling rest on a further run, with no atom moved and the spins started along c. All the others leave it out.", "The hull is built from a list of measured and predicted phases of these elements, in the same method. Most of those were relaxed by a learned potential and then loosely by DFT, which in a few left the potential's cell as it was.", "In our tests the cohesive energies of 22 transition metals missed by 0.4 eV per atom on average, and a compound carries its elements' errors in proportion.", "The states at the Fermi level are averaged over about 0.1 eV.", "A label such as Ru1 counts that element's sites, in the structure's order.", "The formation energy is relative to hcp Ru and fcc Pt.", "Our list of phases has no other structure of this formula, so none was compared.", "The magnetic orders were compared without spin–orbit coupling, which is strong on Ru, and can change which is lowest."], "caution": "Some of these results are doubtful; see the notes after them.", "values": {"formation_energy_eV_per_atom": 0.023, "energy_above_hull_meV_per_atom": 51, "cohesive_energy_eV_per_atom": 5.89, "band_gap_eV": 0.0, "states_at_fermi_level_per_eV_per_atom": 1.19, "unenhanced_sommerfeld_coefficient_mJ_per_K2_per_mol_of_atoms": 2.81, "density_g_per_cm3": 18.15, "volume_Å3_per_atom": 14.62, "magnetic_order": "ferrimagnetic", "kind_of_order_is_decided_in_this_method": false, "net_moment_μB_per_formula_unit": 0.88, "formation_energy_with_spin_orbit_eV_per_atom": 0.024, "band_gap_with_spin_orbit_eV": 0.0, "states_at_fermi_level_with_spin_orbit_per_eV_per_atom": 1.21, "dimensions_of_bonding": 3, "is_polar": false, "nearest_neighbours_Å": {"Ru–Pt": 2.7, "Pt–Pt": 2.73}, "neighbours": {"Ru1": "8 Pt at 2.70 Å and 4 Ru at 2.73 Å [cuboctahedron]", "Ru2": "8 Pt (4 at 2.70 and 4 at 2.74 Å) and 4 Ru at 2.73 Å [cuboctahedron]", "Pt1": "4 Pt at 2.73 Å and 8 Ru at 2.74 Å [cuboctahedron]", "Pt2": "4 Ru at 2.70 Å and 8 Pt (4 at 2.73 and 4 at 2.87 Å) [cuboctahedron]", "Pt3": "4 Ru at 2.70 Å and 8 Pt (4 at 2.73 and 4 at 2.87 Å) [cuboctahedron]"}, "lowest_mixture_of_other_formulas": [{"formula": "RuPt", "space_group": "P4/nmm", "share_of_atoms": 0.75, "formation_energy_eV_per_atom": -0.037, "structure_is_from": "Alexandria"}, {"formula": "Pt", "share_of_atoms": 0.25}], "energy_above_that_mixture_meV_per_atom": 51}, "structure": {"cell": {"a": 2.729, "c": 15.704}, "sites": [["Ru", "1a", 0, 0, 0], ["Ru", "2h", 0.5, 0.5, 0.376], ["Pt", "1b", 0, 0, 0.5], ["Pt", "2g", 0, 0, 0.2555], ["Pt", "2h", 0.5, 0.5, 0.1204]], "relaxed_in": "r²SCAN", "before_relaxation": {"source": "a calculated one from the Alexandria database", "space_group": "P4/mmm", "cell": {"a": 2.76, "c": 15.743}, "sites": [["Ru", "1a", 0, 0, 0], ["Ru", "2h", 0.5, 0.5, 0.3758], ["Pt", "1b", 0, 0, 0.5], ["Pt", "2g", 0, 0, 0.2552], ["Pt", "2h", 0.5, 0.5, 0.1208]]}}, "notes_on_the_results": {"notes": ["The magnetic order is undecided, since the lowest states are too close to rank with confidence. DFT often gives a metal weak moments that the real one lacks, so this one's may not be real."]}, "run_times": {"relaxation_and_ground_state": ["The learned potential PET-MAD, first guess at the structure, which DFT may not use (8 atoms): 8 s on 4 vCPUs (AMD EPYC).", "r²SCAN single point, 11 runs: from 6 s (8 atoms, 324 k-points, light settings) to 3.6 min (8 atoms, 784 k-points, spin-polarised) on 4 vCPUs, summing to 7.7 min.", "r²SCAN single point, 4 runs (spin-polarised): from 12 s (16 atoms, 196 k-points, light settings) to 33 s (8 atoms, 784 k-points) on 16 vCPUs (AMD EPYC), summing to 1.8 min.", "r²SCAN relaxation, 4 runs (spin-polarised): from 16 s (8 atoms, 784 k-points, 4 steps) to 38 s (16 atoms, 392 k-points, 4 steps) on 16 vCPUs (AMD EPYC), summing to 1.7 min.", "r²SCAN single point (16 atoms, 196 k-points, spin-polarised, light settings): 8.3 min on 4 vCPUs (Intel Xeon).", "r²SCAN single point (16 atoms, 200 k-points, spin-polarised, light settings): 51 s on 16 vCPUs (AMD EPYC).", "r²SCAN single point with band energies (8 atoms, 784 k-points, bands at 198 k-points, spin-polarised): 21 s on 16 vCPUs (AMD EPYC).", "r²SCAN single point with density of states (8 atoms, 162 k-points, 1,296-point k-mesh for the density of states, spin-polarised): 14 s on 16 vCPUs (Intel Xeon).", "r²SCAN+SOC single point with density of states (8 atoms, 162 k-points, 1,296-point k-mesh for the density of states): 33 s on 16 vCPUs (AMD EPYC).", "Together these used 2.5 vCPU-hours."]}}